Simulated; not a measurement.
{"formula": "Pt3Bi4", "space_group": "C2/m", "property": "plasma frequency and Fermi velocity", "method": {"name": "r²SCAN", "program": "The DFT code and BoltzTraP2 26.3.1", "known_error": "In our tests on 28 metals, its plasma frequencies missed the measured ones by 13% in the median and were mostly too high, most of all in the magnets Fe and FeSn, at 1.7 and 2.6 times the measured."}, "notes": ["BoltzTraP2 interpolated the bands from 7454 irreducible k-points. The sums over the Fermi surface are at 300 K, without spin–orbit coupling. The plasma frequency is Drude's, unscreened. All electrons are taken to have one mean free path λ, which isn't calculated. Correlations that make electrons heavier are left out."], "caution": "The crystal's structure or ground state is in some doubt; see the notes after the results.", "values": {"plasma_frequency_eV": 4.89, "rms_fermi_velocity_1e5_m_per_s": 7.08, "resistivity_times_mean_free_path_1e-16_ohm_m2": 15.3, "lowest_plasma_frequency_eV": 3.85, "highest_plasma_frequency_eV": 5.54, "resistivity_times_mean_free_path_along_best_axis_1e-16_ohm_m2": 12.2, "resistivity_times_mean_free_path_along_worst_axis_1e-16_ohm_m2": 22.8}, "structure": {"cell": {"a": 13.684, "b": 4.249, "c": 7.231, "beta": 123.73}, "sites": [["Pt", "2a", 0, 0, 0], ["Pt", "4i", 0.2552, 0, 0.2398], ["Bi", "4i", 0.1206, 0, 0.7756], ["Bi", "4i", 0.3693, 0, 0.7058]], "relaxed_in": "r²SCAN", "starting_structure": "a calculated one from the Alexandria database"}, "ground_state": {"method": "r²SCAN", "program": "dft", "energy_above_hull_meV_per_atom": 21, "magnetic_order": "none"}, "notes_on_the_results": {"notes": ["The plasma frequency is 5.54 eV along b, 5.11 at 10° from c and 3.85 at 10° from the normal to the bc plane, with a root mean square of 4.89. On their own k-mesh, these sums have 0.46 states per eV and atom at the Fermi level.", "The resistivity times λ is 12.2 × 10⁻¹⁶ Ω m² along b, 14.4 at 12° from c and 22.8 at 12° from the normal to the bc plane, with a harmonic mean of 15.3.", "The remaining notes are on the crystal's structure and ground state.", "The crystal's relaxation moved far from the starting structure."]}, "run_times": {"this_property": ["r²SCAN single point with band energies, 14 runs (7 atoms, 288 k-points): from 9 s (bands at 125 k-points) to 38 s (bands at 1,491 k-points) on 16 vCPUs, summing to 4.9 min.", "BoltzTraP2, band interpolation and Boltzmann transport, 4 runs (7 atoms): from 8 s (5 bands, 352 irreducible k-points) to 34 s (6 bands, 2,576 irreducible k-points) on 4 vCPUs (Intel Xeon), summing to 64 s.", "BoltzTraP2, band interpolation and Boltzmann transport (7 atoms, 6 bands, 7,454 irreducible k-points): 3.2 min on 32 vCPUs (AMD EPYC).", "Together these used 3.1 vCPU-hours."]}}